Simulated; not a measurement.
{"series": "one dangling bond's passivants (at H110, a dangling bond on Si, backed by three Si) in a stack of SiO₂ on Si(001) (model 3), by the passivant", "what_changes": "the passivant", "about": "These values are gathered from the members' own records, and the series may have further members that aren't given here. A pair of members is compared in the methods that have both. The methods disagree on it if two put it in opposite orders, each by more than any stated margin, and it's otherwise too close to tell if one is within that margin. Signs are counted likewise. A percentage is null where the mean size is within the margin. Agreement between methods doesn't show that they're right.", "quantities": [{"quantity": "the binding energy against the free atoms or radicals, in eV, with the Fermi level at mid-gap in Si", "methods_and_checks": ["Plane-wave PAW DFT, with waves that fade out about a cutoff of 510 eV and end at 561, the one k-point (¼, ¼, ¼) and 0.01 eV of Gaussian smearing. The meta-GGA r²SCAN and the screened hybrid HSE06 each relaxed all the atoms, at a fixed lattice. The learned potential PET-MAD proposed the forms. Each defect is in its lowest held charge, and a group such as OH is whole unless a note says otherwise. A layer's band edges are calculated apart, in the same functional on a k-mesh, and lined up by the potential at its inner atoms. They are the bulk material's, and lack a thin layer's confinement, though a monolayer's are those of the lone sheet. A crystal's have r²SCAN's shift from spin–orbit coupling, which nothing else has, and a glass's lie in the tails of its bands. Against 10 measured activation energies of H₂'s reaction with dangling bonds and of the H's loss, with zero-point terms, HSE06 was 0.35 eV off on average (16% of their size). That missed our marks, but beat predicting no change between like cases. The others' mean misses were: HISS 0.36 eV (17%), r²SCAN 0.39 eV (18%). At the Si and Ge of a channel, its barriers counted from H₂ in the gas were on average 0.33 eV too low (21%), and its energies to free an H atom 0.48 eV too high (18%). Some of the measured barriers count from H₂ dissolved in the oxide, which could move that first error by 0.1 eV (6%) either way. Those are all in Si, SiGe, SiC or SiO₂, and no other material's, passivant's or step's energy was checked. r²SCAN's anharmonic X–H stretches were on average 2.6% from 12 measured ones, some of them on free surfaces. That failed our check, as it did no better between like cases than predicting no change. Against 10 measured levels of dangling bonds at Si and SiC under SiO₂, HSE06 was 0.58 eV off on average (28% of the gap). That failed our check, as it did no better between like cases than predicting no change. On Si its +1/0 levels were on average 0.31 eV too low (28%), and its 0/−1 levels 0.13 eV too high (12%). On SiC those of a C adatom over a second-layer C, which may not be the measured centre, were 2.01 eV too high (62%). Against 46 measured levels of main-group defects in bulk crystals, placed in the middle of such stacks' channels, HSE06 gave a value for 43, and was 0.13 eV off on average (7% of the gap). That missed our marks, but beat predicting no change between like cases. Against 24 measured levels of transition metals placed likewise, HSE06 was 0.18 eV off on average (13% of the gap). That passed our check. Against 9 measured levels in insulators, which are less surely assigned, HSE06 gave a value for 7, and was 0.54 eV off on average (8% of the insulator's calculated gap), mostly too low. That missed our marks, but beat predicting no change between like cases. Against 36 measured valence offsets at insulators, HSE06 was 0.73 eV off on average (36% of their size), mostly too low. That missed our marks, but beat predicting no change between like cases. HSE06's isotropic hyperfine couplings were a median of 22% from 9 measured ones. That missed our marks, but beat predicting no change between like cases. For SiO₂ on Si(001) (model 3), the HSE06 barrier for holes from Si into amorphous SiO₂, as a mean over its interfaces, is 0.69 eV (15%) under the median of 4 laboratories' measurements. For SiO₂ on Si(001) (model 3), the HSE06 barrier for electrons from the valence edge of Si into amorphous SiO₂, as a mean over its interfaces, is 0.55 eV (13%) under the median of 2 laboratories' measurements. On SiO₂ on Si(001) (model 3): The disorder of so small a cell leaves a built-in field of about 0.5 V/nm in the film, in HSE06, which shifts its levels with depth."], "members": [{"member": "F", "note": "The stack was built round an H atom at this site, so a larger passivant may have less room than one that was there as the insulator grew.", "HSE06": 5.49, "HISS": 5.61, "r²SCAN": 5.66}, {"member": "H", "HSE06": 3.36, "HISS": 3.43, "r²SCAN": 3.39}], "agreement": {"margin": 0.05, "all methods": {"on_each_member's_sign": {"agree": 2, "disagree": 0}, "on_each_pair's_order": {"agree": 1, "disagree": 0}}, "HISS against HSE06": {"on_each_member's_sign": {"agree": 2, "disagree": 0}, "on_each_pair's_order": {"agree": 1, "disagree": 0}, "mean_difference": 0.095, "mean_absolute_difference_as_percent_of_the_mean_size": 2.1, "mean_absolute_difference_in_changes_between_members_as_percent_of_their_mean_size": 2.3}, "r²SCAN against HSE06": {"on_each_member's_sign": {"agree": 2, "disagree": 0}, "on_each_pair's_order": {"agree": 1, "disagree": 0}, "mean_difference": 0.1, "mean_absolute_difference_as_percent_of_the_mean_size": 2.3, "mean_absolute_difference_in_changes_between_members_as_percent_of_their_mean_size": 6.6}}}, {"quantity": "the energy that passivation takes up, in eV, with atoms exchanged with their elements and the Fermi level at mid-gap in Si", "methods_and_checks": ["Plane-wave PAW DFT, with waves that fade out about a cutoff of 510 eV and end at 561, the one k-point (¼, ¼, ¼) and 0.01 eV of Gaussian smearing. The meta-GGA r²SCAN and the screened hybrid HSE06 each relaxed all the atoms, at a fixed lattice. The learned potential PET-MAD proposed the forms. Each defect is in its lowest held charge, and a group such as OH is whole unless a note says otherwise. A layer's band edges are calculated apart, in the same functional on a k-mesh, and lined up by the potential at its inner atoms. They are the bulk material's, and lack a thin layer's confinement, though a monolayer's are those of the lone sheet. A crystal's have r²SCAN's shift from spin–orbit coupling, which nothing else has, and a glass's lie in the tails of its bands. Against 10 measured activation energies of H₂'s reaction with dangling bonds and of the H's loss, with zero-point terms, HSE06 was 0.35 eV off on average (16% of their size). That missed our marks, but beat predicting no change between like cases. The others' mean misses were: HISS 0.36 eV (17%), r²SCAN 0.39 eV (18%). At the Si and Ge of a channel, its barriers counted from H₂ in the gas were on average 0.33 eV too low (21%), and its energies to free an H atom 0.48 eV too high (18%). Some of the measured barriers count from H₂ dissolved in the oxide, which could move that first error by 0.1 eV (6%) either way. Those are all in Si, SiGe, SiC or SiO₂, and no other material's, passivant's or step's energy was checked. r²SCAN's anharmonic X–H stretches were on average 2.6% from 12 measured ones, some of them on free surfaces. That failed our check, as it did no better between like cases than predicting no change. Against 10 measured levels of dangling bonds at Si and SiC under SiO₂, HSE06 was 0.58 eV off on average (28% of the gap). That failed our check, as it did no better between like cases than predicting no change. On Si its +1/0 levels were on average 0.31 eV too low (28%), and its 0/−1 levels 0.13 eV too high (12%). On SiC those of a C adatom over a second-layer C, which may not be the measured centre, were 2.01 eV too high (62%). Against 46 measured levels of main-group defects in bulk crystals, placed in the middle of such stacks' channels, HSE06 gave a value for 43, and was 0.13 eV off on average (7% of the gap). That missed our marks, but beat predicting no change between like cases. Against 24 measured levels of transition metals placed likewise, HSE06 was 0.18 eV off on average (13% of the gap). That passed our check. Against 9 measured levels in insulators, which are less surely assigned, HSE06 gave a value for 7, and was 0.54 eV off on average (8% of the insulator's calculated gap), mostly too low. That missed our marks, but beat predicting no change between like cases. Against 36 measured valence offsets at insulators, HSE06 was 0.73 eV off on average (36% of their size), mostly too low. That missed our marks, but beat predicting no change between like cases. HSE06's isotropic hyperfine couplings were a median of 22% from 9 measured ones. That missed our marks, but beat predicting no change between like cases. For SiO₂ on Si(001) (model 3), the HSE06 barrier for holes from Si into amorphous SiO₂, as a mean over its interfaces, is 0.69 eV (15%) under the median of 4 laboratories' measurements. For SiO₂ on Si(001) (model 3), the HSE06 barrier for electrons from the valence edge of Si into amorphous SiO₂, as a mean over its interfaces, is 0.55 eV (13%) under the median of 2 laboratories' measurements. On SiO₂ on Si(001) (model 3): The disorder of so small a cell leaves a built-in field of about 0.5 V/nm in the film, in HSE06, which shifts its levels with depth."], "members": [{"member": "F", "note": "The stack was built round an H atom at this site, so a larger passivant may have less room than one that was there as the insulator grew.", "HSE06": -4.72, "HISS": -4.97, "r²SCAN": -4.8}, {"member": "H", "HSE06": -1.1, "HISS": -1.17, "r²SCAN": -1.05}], "agreement": {"margin": 0.05, "all methods": {"on_each_member's_sign": {"agree": 2, "disagree": 0}, "on_each_pair's_order": {"agree": 1, "disagree": 0}}, "HISS against HSE06": {"on_each_member's_sign": {"agree": 2, "disagree": 0}, "on_each_pair's_order": {"agree": 1, "disagree": 0}, "mean_difference": -0.16, "mean_absolute_difference_as_percent_of_the_mean_size": 5.5, "mean_absolute_difference_in_changes_between_members_as_percent_of_their_mean_size": 5.0}, "r²SCAN against HSE06": {"on_each_member's_sign": {"agree": 2, "disagree": 0}, "on_each_pair's_order": {"agree": 1, "disagree": 0}, "mean_difference": -0.015, "mean_absolute_difference_as_percent_of_the_mean_size": 2.2, "mean_absolute_difference_in_changes_between_members_as_percent_of_their_mean_size": 3.6}}}]}